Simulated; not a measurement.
{"material": "GaN with Mg on 8.33% of the cation sites and Ti on 8.33% of the cation sites, as a (0001) film at -2% biaxial strain", "wanted": "its permittivity, stiffness and piezoelectric constants", "series": ["GaN with 4 Mg on cation sites and 4 Ti on cation sites, in a cell of 48 formula units, as a film: the strain changes", "GaN with 4 X on cation sites and 4 Ti on cation sites, in a cell of 48 formula units, as a film at -2% strain: the element X changes", "GaN with 4 Mg on cation sites and 4 X on cation sites, in a cell of 48 formula units, as a film at -2% strain: the element X changes", "GaN with n Mg on cation sites and n Ti on cation sites, in a cell of 48 formula units, as a film at -2% strain: the number n changes"], "method": "Plane-wave PAW DFT in our DFT code, at 0 K, in a neutral periodic cell of 48 formula units, Ga40Mg4Ti4N48, with a smooth cutoff centred at 570 eV (510 in HSE06). Structures were searched with the learned potential PET-MAD, and relaxed on the forces of r²SCAN+rVV10. The cations are in one fixed quasi-random arrangement. The film is a bulk cell with no surfaces, whose plane is held at this strain from the same composition's stress-free wurtzite phase (positive is tensile). Its height is free. Values in r²SCAN, PBEsol and LDA are each relaxed again in that functional, on its own lattice. Gaps are between the last filled and the first empty level on four k-points that include Γ, after a search for lower electronic states, and HSE06's are on the r²SCAN+rVV10 structures. Optical permittivities and Born charges are by perturbation theory, on k-points that our DFT code refines. The ions' harmonic response, the stiffness and the Berry phases are by finite differences on a shifted 2×2×2 k-mesh.", "definitions": "Permittivities are relative and at fixed strain, stiffnesses are at fixed field, and piezoelectric constants are the proper ones. All are those of one domain, with no part from moving walls, hopping defects or a change of phase. Axis 3 is c, from a cation to the anion that it bonds along c, and the tensors are averaged about it. d33f = e33/C33 and e31f = e31 − e33·C13/C33 are a clamped film's, kt² = e33²/(e33² + ε₀·ε33·C33), and the sound speed is the longitudinal one at open circuit. Stiffnesses are the slopes of the stress in the strained state, and C13 is that of σ3. The effective polar frequency is that at which one vibration with all the Born charges' strength would give the ions' part of the permittivity. The shifts are means along axis 3, for a field or a strain along it, and linearity is tested only there. Coordinations are Hoppe's effective ones.", "known_errors": ["Mean errors of r²SCAN+rVV10 against measurements at room temperature, with marks that were set beforehand: undoped wurtzites' stiffness, 5% on 15 values (mark 10%); undoped wurtzites' piezoelectric constants, 17% on 6 values (mark 20%); undoped wurtzites' static permittivity, 8% on 5 values (mark 15%); d33 in wurtzite alloys other than AlScN, 57% on 4 values (mark 30%), which misses; their gain in d33, 37% on 6 changes with doping (mark 50%); wurtzites' optical permittivity, 12% on 11 values (mark 10%) and 37% on 5 changes with doping (mark 50%), which misses.", "For GaN alone, the sizes were off by these amounts: static permittivity +0 to +1% (2 values); stiffness −2 to +5% (5 values); optical permittivity +1% (1 value).", "Most alloys' measured values are films' or resonators', and laboratories differ by up to about half, so that error may not all be the method's. Strained films, GaN's piezoelectric constants and hosts other than AlN, GaN and ZnO weren't checked against measurements.", "Against denser k-meshes, in three alloys, the semilocal permittivities, stiffnesses and e33 moved by 0.2% at most, and the shears' e by under 2%.", "In 8 polar cells VASP, along our DFT code's patterns of shifts, differed on average by 12.6% in the ions' part of ε33, 1.2% in e33 and 0.3% in C33.", "In 12 nitride alloys, the standard deviation between two or three quasi-random arrangements was 0 to 8% in e33, 1 to 12% in d33f and 0 to 5% in ε33."], "phases": {"wurtzite": {"static_permittivity_33": {"r²SCAN+rVV10": 11.43, "r²SCAN": 11.54, "PBEsol": 12.2, "LDA": 11.75}, "static_permittivity_11": {"r²SCAN+rVV10": 9.74, "r²SCAN": 9.79, "PBEsol": 10.37, "LDA": 10.04}, "optical_permittivity_33": {"r²SCAN+rVV10": 5.86, "r²SCAN": 5.84, "PBEsol": 6.39, "LDA": 6.25}, "optical_permittivity_11": {"r²SCAN+rVV10": 5.5, "r²SCAN": 5.49, "PBEsol": 5.99, "LDA": 5.85}, "e33_C_per_m2": {"r²SCAN+rVV10": 0.67, "r²SCAN": 0.6, "PBEsol": 0.65, "LDA": 0.72}, "e31_C_per_m2": {"r²SCAN+rVV10": -0.61, "r²SCAN": -0.59, "PBEsol": -0.61, "LDA": -0.65}, "e15_C_per_m2": {"r²SCAN+rVV10": -0.38, "r²SCAN": -0.35, "PBEsol": -0.36, "LDA": -0.39}, "d33f_pm_per_V": {"r²SCAN+rVV10": 1.74, "r²SCAN": 1.57, "PBEsol": 1.78, "LDA": 1.86}, "e31f_C_per_m2": {"r²SCAN+rVV10": -0.81, "r²SCAN": -0.76, "PBEsol": -0.81, "LDA": -0.87}, "thickness_coupling_kt2_percent": {"r²SCAN+rVV10": 1.1, "r²SCAN": 0.9, "PBEsol": 1.1, "LDA": 1.3}, "C33_GPa": {"r²SCAN+rVV10": 386, "r²SCAN": 381, "PBEsol": 364, "LDA": 389}, "C11_GPa": {"r²SCAN+rVV10": 361, "r²SCAN": 359, "PBEsol": 340, "LDA": 360}, "C12_GPa": {"r²SCAN+rVV10": 163, "r²SCAN": 159, "PBEsol": 154, "LDA": 166}, "C13_GPa": {"r²SCAN+rVV10": 114, "r²SCAN": 110, "PBEsol": 109, "LDA": 118}, "C44_GPa": {"r²SCAN+rVV10": 82, "r²SCAN": 83, "PBEsol": 76, "LDA": 80}, "sound_speed_along_c_km_per_s": {"r²SCAN+rVV10": 8.2, "r²SCAN": 8.17, "PBEsol": 7.98, "LDA": 8.15}, "gap_eV": {"r²SCAN+rVV10": 1.98, "r²SCAN": 1.99, "PBEsol": 1.68, "LDA": 1.64, "HSE06": 2.86}, "lattice_constants_A": {"r²SCAN+rVV10": [3.14, 5.237], "r²SCAN": [3.146, 5.246], "PBEsol": [3.145, 5.247], "LDA": [3.115, 5.201]}, "what_explains_them_in_r²SCAN+rVV10": {"c_over_a": 1.668, "mean_u": 0.373, "least_and_most_buckling_of_a_column_A": [0.62, 0.71], "volume_per_cation_site_A3": 22.36, "density_g_per_cm3": 5.803, "by_element": {"Ga": {"coordination": 4.0, "bond_A": 1.927, "bader_charge_e": 1.67, "born_charge_11_33_e": [2.64, 2.8], "shift_against_N_pm_per_MV_per_cm": 0.24, "shift_against_N_pm_per_percent_of_strain": 0.73}, "Mg": {"coordination": 4.0, "bond_A": 2.02, "bader_charge_e": 1.69, "born_charge_11_33_e": [1.86, 2.1], "shift_against_N_pm_per_MV_per_cm": 0.21, "shift_against_N_pm_per_percent_of_strain": 1.08}, "Ti": {"coordination": 4.0, "bond_A": 1.913, "bader_charge_e": 2.04, "born_charge_11_33_e": [3.52, 3.79], "shift_against_N_pm_per_MV_per_cm": 0.21, "shift_against_N_pm_per_percent_of_strain": 1.43}, "N": {"coordination": 3.9, "bond_A": 1.932, "bader_charge_e": -1.7, "born_charge_11_33_e": [-2.65, -2.83]}}, "mean_stress_in_the_plane_GPa": -8.7, "effective_polar_frequency_11_33_per_cm": [573, 533], "ions'_part_of_the_permittivity_33": {"linear": 5.57, "between fields of ±1 MV/cm": 5.57}, "with_the_ions_clamped": {"e33_C_per_m2": -0.96, "C33_GPa": 464}, "ions'_part_of_e33_C_per_m2": {"linear": 1.63, "between strains of ±0.5%": 1.63}}}}, "changes": {"from": "GaN with Mg on 8.33% of the cation sites and Ti on 8.33% of the cation sites, as a (0001) film at 0% biaxial strain", "the wurtzite phase's static permittivity along c": {"r²SCAN+rVV10": -0.44, "r²SCAN": -0.43, "PBEsol": -0.5, "LDA": -0.49, "methods_agree_on_the_sign": "yes"}, "the wurtzite phase's e33, in C/m²": {"r²SCAN+rVV10": -0.32, "r²SCAN": -0.32, "PBEsol": -0.32, "LDA": -0.33, "methods_agree_on_the_sign": "yes"}, "the wurtzite phase's d33 with its plane clamped, in pm/V": {"r²SCAN+rVV10": -1.17, "r²SCAN": -1.14, "PBEsol": -1.24, "LDA": -1.2, "methods_agree_on_the_sign": "yes"}, "the wurtzite phase's thickness coupling kt², in %": {"r²SCAN+rVV10": -1.6, "r²SCAN": -1.4, "PBEsol": -1.4, "LDA": -1.6, "methods_agree_on_the_sign": "yes"}, "the wurtzite phase's C33, in GPa": {"r²SCAN+rVV10": 45, "r²SCAN": 43, "PBEsol": 43, "LDA": 46, "methods_agree_on_the_sign": "yes"}}, "r²SCAN+rVV10_structure_of_the_wurtzite_phase": {"cell_A": [[9.42, 0.0, 0.0], [0.0, 10.877, 0.0], [0.0, 0.0, 10.473]], "fractional_positions": {"Ga": "0.9986 0.9992 0.9985; 0.1674 0.2482 0.9982; 0.0022 0.1646 0.2512; 0.1649 0.4118 0.2514; 0.0014 0.9992 0.5018; 0.1681 0.2461 0.5026; 0.9996 0.1662 0.7504; 0.1667 0.4145 0.7485; 0.0018 0.5000 0.9957; 0.1662 0.7515 0.9962; 0.9995 0.6674 0.2540; 0.1656 0.9202 0.2522; 0.9992 0.5006 0.5051; 0.1617 0.7552 0.5040; 0.0008 0.6679 0.7493; 0.1667 0.9175 0.7509; 0.3346 0.9989 0.9974; 0.5012 0.2504 0.9984; 0.3334 0.1664 0.2506; 0.4990 0.4115 0.2517; 0.4988 0.2454 0.5035; 0.3353 0.1634 0.7505; 0.3330 0.4993 0.9994; 0.4986 0.7513 0.9920; 0.5019 0.9237 0.2535; 0.5031 0.7553 0.5031; 0.4988 0.9168 0.7500; 0.8318 0.2490 0.9952; 0.6649 0.1639 0.2525; 0.6663 0.9992 0.5024; 0.8336 0.2463 0.5030; 0.6649 0.1667 0.7502; 0.8325 0.4168 0.7501; 0.6647 0.4995 0.9930; 0.8348 0.7521 0.9949; 0.8327 0.9213 0.2535; 0.6690 0.4997 0.5046; 0.8356 0.7525 0.5032; 0.6676 0.6678 0.7476; 0.8346 0.9172 0.7506", "Mg": "0.3329 0.0008 0.5013; 0.4994 0.4150 0.7492; 0.3327 0.6676 0.7501; 0.6669 0.0006 0.9976", "Ti": "0.3316 0.6686 0.2456; 0.3319 0.4992 0.4973; 0.8347 0.4148 0.2491; 0.6684 0.6687 0.2490", "N": "0.9990 0.0003 0.1857; 0.1657 0.2496 0.1849; 0.0000 0.1668 0.4362; 0.1635 0.4164 0.4366; 0.9997 0.0019 0.6865; 0.1662 0.2485 0.6877; 0.9998 0.1671 0.9370; 0.1672 0.4157 0.9365; 0.9993 0.4995 0.1868; 0.1647 0.7495 0.1876; 0.9988 0.6643 0.4373; 0.1597 0.9140 0.4326; 0.0000 0.4993 0.6885; 0.1596 0.7537 0.6849; 0.0006 0.6653 0.9375; 0.1654 0.9172 0.9390; 0.3331 0.9994 0.1859; 0.5012 0.2493 0.1868; 0.3328 0.1747 0.4319; 0.5030 0.4175 0.4371; 0.3317 0.9986 0.6938; 0.4994 0.2428 0.6841; 0.3337 0.1672 0.9384; 0.4979 0.4182 0.9454; 0.3315 0.4999 0.1931; 0.5013 0.7498 0.1878; 0.3327 0.6687 0.4305; 0.5065 0.9141 0.4342; 0.3248 0.4964 0.6708; 0.5070 0.7518 0.6831; 0.3315 0.6647 0.9476; 0.4946 0.9131 0.9345; 0.6683 0.0007 0.1919; 0.8339 0.2518 0.1871; 0.6678 0.1673 0.4373; 0.8349 0.4152 0.4326; 0.6686 0.9999 0.6875; 0.8341 0.2510 0.6866; 0.6666 0.1743 0.9335; 0.8345 0.4180 0.9382; 0.6679 0.5008 0.1885; 0.8333 0.7500 0.1870; 0.6694 0.6653 0.4311; 0.8343 0.9167 0.4384; 0.6738 0.5034 0.6845; 0.8346 0.7502 0.6864; 0.6677 0.6666 0.9374; 0.8402 0.9134 0.9335"}}, "run_times": ["one phase's search with PET-MAD, and its r²SCAN+rVV10 relaxations in our DFT code, 2 runs (96 atoms): 119 to 224 s each on 8 vCPUs (AMD EPYC).", "one phase's r²SCAN+rVV10 relaxations in our DFT code as a clamped film, with starts and steps from PET-MAD (96 atoms): 142 s on 8 vCPUs (AMD EPYC).", "r²SCAN+rVV10 relaxations and responses to fields and strains, for 1 phase, in our DFT code (96 atoms): 116 s on one H100.", "the phases relaxed again in r²SCAN, in our DFT code, with steps from PET-MAD (96 atoms): 491 s on 8 vCPUs (Intel Xeon).", "r²SCAN relaxations and responses to fields and strains, for 1 phase, in our DFT code (96 atoms): 74 s on one H100.", "the phases relaxed again in PBEsol, in our DFT code, with steps from PET-MAD (96 atoms): 77 s on 8 vCPUs (AMD EPYC).", "PBEsol relaxations and responses to fields and strains, for 1 phase, in our DFT code (96 atoms): 63 s on one H100.", "the phases relaxed again in LDA, in our DFT code, with steps from PET-MAD (96 atoms): 163 s on 8 vCPUs (Intel Xeon).", "LDA relaxations and responses to fields and strains, for 1 phase, in our DFT code (96 atoms): 58 s on one H100.", "HSE06 single points in our DFT code, with a search for lower electronic states (96 atoms): 13 s on one H100."]}